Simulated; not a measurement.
{"formula": "KUSe2Cl", "space_group": "P2_1/m", "property": "band gap", "method": {"name": "HSE06, without phonons or spin–orbit coupling", "program": "dft", "known_error": "We have no test on such magnets, and in our tests on four magnetic dioxides of actinides HSE06 missed the measured gap by 0.3 eV on average."}, "notes": ["The least direct gap is taken within one spin.", "HSE06 with spin–orbit coupling isn't set up here for magnets.", "Spin–orbit coupling, which is left out, splits a partly filled f shell, and may change this gap markedly.", "Coordinates of k are in the reciprocal axes of the conventional cell.", "The remaining notes are on the crystal's structure and ground state.", "A partly filled 5f shell has several states in r²SCAN, and a calculation can end in one that is up to 0.1 eV per atom above the lowest, with another gap and another ranking of the magnetic orders.", "The ground state's moments on uranium are the spins alone, without the orbital moments that spin–orbit coupling brings. The real moments on uranium, and their order, may be quite different, or they may vanish.", "r²SCAN puts the filled 5f levels of uranium too high and the empty ones too low, which can close a gap, and then makes its magnetic order unreliable.", "The ground state's two gaps alone don't show whether spin–orbit coupling has inverted the bands.", "r²SCAN+rVV10 can give a metal moments that are too large, or that the real one lacks, and can choose the wrong order."], "caution": "The crystal's structure or ground state is in some doubt; see the notes after the results.", "values": {"band_gap_eV": 2.25, "gap_type": "indirect", "valence_top_at": "zone-boundary point k = (0.5, 0, 0)", "conduction_bottom_at": "zone-boundary point k = (0, 0.5, 0)", "least_direct_gap_eV": 2.46, "least_direct_gap_at": "Γ", "band_gap_with_spin_orbit_eV": null}, "structure": {"cell": {"a": 8.778, "b": 4.191, "c": 8.796, "beta": 103.34}, "sites": [["K", "2e", 0.2383, 0.25, 0.3184], ["U", "2e", 0.3347, 0.25, 0.8229], ["Se", "2e", 0.6356, 0.25, 0.376], ["Se", "2e", 0.667, 0.25, 0.9527], ["Cl", "2e", 0.0278, 0.25, 0.7396]], "relaxed_in": "r²SCAN+rVV10", "starting_structure": "a calculated one from the Alexandria database"}, "ground_state": {"method": "r²SCAN+rVV10", "program": "dft", "energy_above_hull_meV_per_atom": 49, "band_gap_eV": 0.0, "band_gap_with_spin_orbit_eV": 0.46, "magnetic_order": "ferromagnetic", "kind_of_order_is_decided_in_this_method": false}, "notes_on_the_results": {"notes": ["Both edges belong to the majority spin.", "The structure was relaxed as a metal's, since r²SCAN+rVV10 leaves it no gap.", "The remaining notes are on the crystal's structure and ground state.", "The magnetic order is undecided, since the lowest states are too close to rank with confidence."]}, "run_times": {"this_property": ["HSE06 single point with band energies, with its SCF unconverged, 2 runs (10 atoms, 48 k-points, bands at 8 k-points, spin-polarised): 1.8 to 2.5 min each on 16 vCPUs (Intel Xeon).", "PBEsol+U single point, 3 runs (10 atoms, 12 k-points, spin-polarised): 29 s to 3.4 min each on 4 vCPUs (Intel Xeon), summing to 4.5 min.", "PBEsol+U search for the lowest filling of the orbitals (10 atoms, 12 k-points, spin-polarised, light settings): 5.8 min on 4 vCPUs (Intel Xeon).", "HSE06 single point with band energies (10 atoms, 48 k-points, bands at 8 k-points, spin-polarised): 13 min on 32 vCPUs (Intel Xeon).", "Together these used 8.6 vCPU-hours."]}}